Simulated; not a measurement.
{"formula": "La2Ir2Ga", "space_group": "Immm", "property": "Mössbauer parameters", "of": {"nucleus": "193Ir"}, "method": {"name": "r²SCAN", "program": "dft", "known_error": "These runs use's own PAW data, which differ from the ground state's."}, "notes": ["Spin–orbit coupling is left out, which can move the gradients at and beside Ir. In our tests it moved some heavy elements' by next to nothing, and Bi's in Bi₂Se₃ by over half."], "values": {"sites": {"Ir": {"isomer_shift_mm_per_s": 1.28, "quadrupole_splitting_mm_per_s": 6.03, "Vzz_1e21_V_per_m2": 36.3, "asymmetry": 0.7, "Vzz_axis": "along c"}}}, "structure": {"cell": {"a": 4.275, "b": 5.921, "c": 8.78}, "sites": [["La", "4i", 0, 0, 0.3039], ["Ir", "4g", 0, 0.2507, 0], ["Ga", "2b", 0, 0.5, 0.5]], "relaxed_in": "r²SCAN", "starting_structure": "a calculated one from the Alexandria database"}, "ground_state": {"method": "r²SCAN", "program": "dft", "energy_above_hull_meV_per_atom": 40, "magnetic_order": "none"}, "notes_on_the_results": {"notes": ["The parameters are for atoms at rest. Velocities are for the γ ray of 73 keV. The splitting has the sign of eQVzz, for the ground level's tabulated quadrupole moment Q of +751 mb (Stone, IAEA, INDC(NDS)-0833, 2021).", "By Löwdin's projections in the DFT code, Ir's d orbitals hold 8.09 electrons, and dxy + dx²−y² − (dxz + dyz)/2 − dz² is −0.10, with z along the axis of Vzz. These counts move charge from anions to cations, so they compare only between sites with like neighbours, and to about 0.03 electron. A positive imbalance makes Vzz more positive, but uneven p orbitals, which aren't counted, often outweigh it.", "The isomer shift is against Ir metal, from the density at the nucleus by a straight line that is fitted to the measured shifts of 7 sites. So few sites make the known error itself unsure, and five of them are complex ions, which we calculated in salts of our own choice.", "The remaining notes are on the crystal's structure and ground state.", "The crystal lies 40 meV per atom above another structure of this formula, one from Alexandria in space group C2/c."]}, "run_times": {"this_property": ["r²SCAN single point with electric field gradients (5 atoms, 4,000 k-points): 58 s on 4 vCPUs (Intel Xeon).", "r²SCAN single point with electric field gradients on a coarser k-mesh as a check (5 atoms, 1,728 k-points): 69 s on 4 vCPUs (Intel Xeon).", "r²SCAN single point (5 atoms, 864 k-points): 22 s on 4 vCPUs (AMD EPYC).", "Together these used 9.9 vCPU-minutes."]}}